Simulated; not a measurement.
{"formula": "Li4(OH)3Cl", "space_group": "P2_1/m", "property": "electronic permittivity and Born charges", "method": {"name": "HSE06 perturbation theory, with the ions held, on the structure from r²SCAN", "program": "dft", "known_error": "In our tests of HSE06 on 19 crystals without moments, the electronic permittivity was typically 2% from the measured one, and at worst 35% too low, but no tested crystal was molecular or hydrogen-bonded."}, "notes": ["The indices and the reflectance, at normal incidence, hold well below the gap and above the vibrations, and the polarisability is by Clausius and Mossotti's relation. A single permittivity is a mean over directions, and the single index and the reflectance follow from the mean electronic permittivity. The principal indices are listed lowest first, and the birefringence is their spread.", "Tensors have x along a and y in the plane of a and b, and a Born tensor is that of the atom at its site's listed position, with a row for each direction of the field. An element's sites are numbered in the structure's order.", "The structure's stability wasn't tested in HSE06.", "The remaining notes are on the crystal's structure and ground state.", "The gap in r²SCAN is typically 20 to 30% too narrow, by our tests."], "structure": {"cell": {"a": 5.345, "b": 7.337, "c": 6.174, "beta": 93.32}, "sites": [["Li", "2e", 0.0692, 0.25, 0.4191], ["Li", "2e", 0.3935, 0.25, 0.1693], ["Li", "4f", 0.3516, 0.516, 0.6439], ["O", "2e", 0.7511, 0.25, 0.2479], ["O", "4f", 0.2863, 0.0497, 0.3446], ["H", "2e", 0.8367, 0.25, 0.1146], ["H", "4f", 0.1872, 0.5384, 0.2623], ["Cl", "2e", 0.1732, 0.25, 0.8212]], "relaxed_in": "r²SCAN", "starting_structure": "a calculated one from the Materials Project"}, "values": {"electronic_permittivity": 2.2, "refractive_index": 1.48, "principal_refractive_indices": [1.48, 1.481, 1.49], "birefringence": 0.01, "reflectance_below_the_gap": 0.038, "electronic_polarisability_Å3_per_formula_unit": 8.24, "electronic_permittivity_tensor": [[2.21, 0, -0.01], [0, 2.19, 0], [-0.01, 0, 2.2]], "born_charges_e": [{"site": "Li1", "mean": 0.97, "tensor": [[0.89, 0, 0.03], [0, 0.93, 0], [0.04, 0, 1.08]]}, {"site": "Li2", "mean": 0.96, "tensor": [[0.98, 0, 0.09], [0, 0.87, 0], [0.09, 0, 1.02]]}, {"site": "Li3", "mean": 0.96, "tensor": [[0.99, 0.1, -0.04], [0.07, 1.0, -0.02], [-0.05, 0.01, 0.9]]}, {"site": "O1", "mean": -1.27, "tensor": [[-1.37, 0, -0.11], [0, -1.36, 0], [-0.04, 0, -1.08]]}, {"site": "O2", "mean": -1.3, "tensor": [[-1.35, 0.06, 0.06], [0.04, -1.26, 0.11], [0.04, 0.09, -1.29]]}, {"site": "H1", "mean": 0.34, "tensor": [[0.38, 0, -0.02], [0, 0.34, 0], [-0.05, 0, 0.31]]}, {"site": "H2", "mean": 0.35, "tensor": [[0.42, -0.06, 0], [-0.08, 0.36, 0.04], [0.01, 0.04, 0.28]]}, {"site": "Cl", "mean": -1.03, "tensor": [[-0.98, 0, -0.02], [0, -0.99, 0], [-0.04, 0, -1.11]]}]}, "ground_state": {"method": "r²SCAN", "program": "dft", "energy_above_hull_meV_per_atom": 0, "magnetic_order": "none"}, "run_times": {"this_property": ["HSE06 single point (22 atoms, 12 k-points): 55 s on 16 vCPUs (AMD EPYC).", "HSE06 DFPT permittivity and Born charges with their ground state (22 atoms, 12 k-points, 16-point k-mesh for the field's response in a reduced basis, 12-point k-mesh for the exact exchange in that response): 40 min on 32 vCPUs (AMD EPYC).", "Together these used 22 vCPU-hours."]}}